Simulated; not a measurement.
{"formula": "Li2Ba2USe5", "space_group": "C2/m", "property": "magnetic ground state among collinear orders", "method": {"name": "r²SCAN+rVV10", "program": "dft", "known_error": "On compounds of Ce, Yb and the actinides in our tests, it told rightly whether a magnet has a net moment or is an antiferromagnet in 29 of 41, and gave moments to 30 of 43 that have no magnetic order. Its competing phases and elements may have used any of our builds. Put on one zero, their energies agreed within 0.13 meV per atom in nine of ten, but about one magnetic run in fifty ended in another state."}, "notes": ["The moments are spins alone, and a site's is that within a sphere whose radius is about 0.4 of its atom's shortest bond.", "A label such as Se2 counts that element's sites, in the structure's order.", "The values with spin–orbit coupling rest on a further run, with no atom moved and the spins started along c. All the others leave it out. A small change in an actinide's spin doesn't show that the coupling matters little.", "A partly filled 5f shell has several states in r²SCAN, and a calculation can end in one that is up to 0.1 eV per atom above the lowest, with another gap and another ranking of the magnetic orders.", "The moments on uranium are the spins alone, without the orbital moment, which opposes the spin and is usually as large or larger. The real moments on uranium, and their order, may be quite different, or they may vanish.", "r²SCAN puts the filled 5f levels of uranium too high and the empty ones too low, so the real gap may be much wider than r²SCAN's.", "With spin–orbit coupling a gap in r²SCAN+rVV10 is usually too narrow, so it needn't be nearer the real one than the gap without."], "caution": "Some of these results are doubtful; see the notes after them.", "structure": {"cell": {"a": 14.147, "b": 4.334, "c": 10.089, "beta": 118.52}, "sites": [["Li", "4i", 0.4269, 0, 0.6757], ["Ba", "4i", 0.1703, 0, 0.7186], ["U", "2a", 0, 0, 0], ["Se", "2d", 0, 0.5, 0.5], ["Se", "4i", 0.1585, 0, 0.3006], ["Se", "4i", 0.3917, 0, 0.0645]], "relaxed_in": "r²SCAN+rVV10", "starting_structure": "a guess, made by putting other elements into another crystal's structure, and relaxing or resizing it with learned potentials"}, "values": {"magnetic_order": "antiferromagnetic", "kind_of_order_is_decided_in_this_method": true, "net_moment_μB_per_formula_unit": 0.0, "site_moments_μB": {"U": [2.01, -2.01], "Se2": [0.05, -0.05], "Se3": [0.04, -0.04]}, "with_spin_orbit": {"sizes_of_spin_moments_μB": {"U": 1.88}}, "without_it_on_the_same_k_points": {"sizes_of_spin_moments_μB": {"U": 2.01}}, "list_of_orders": [{"order": "the ground state's order (spins opposed in none of the U–U pairs at 4.33 Å, none at 7.40 Å and all at 9.40 Å)", "energy_meV_per_magnetic_atom": -1.5}, {"order": "spins opposed in none of the U–U pairs at 4.33 Å, all at 7.40 Å and all at 9.40 Å", "energy_meV_per_magnetic_atom": -1.4}, {"order": "spins opposed in none of the U–U pairs at 4.33 Å, all at 7.40 Å and none at 9.40 Å", "energy_meV_per_magnetic_atom": -0.1}, {"order": "parallel spins", "energy_meV_per_magnetic_atom": 0}, {"order": "spins opposed in all of the U–U pairs at 4.33 Å, half at 7.40 Å and half at 9.40 Å", "energy_meV_per_magnetic_atom": 11.0}]}, "ground_state": {"method": "r²SCAN+rVV10", "program": "dft", "energy_above_hull_meV_per_atom": 0}, "notes_on_the_results": {"notes": ["By their coarse meshes of k-points, the list's energies can be several meV off.", "Spins are parallel out to 8.67 Å, and opposed in all of the U–U pairs at 9.40 Å and in none at 9.61 Å. The spins form alternating (001) layers, 8.9 Å apart.", "This is the lowest state found from seven collinear starts. The list's distances and energies, per U, are from rougher runs with fewer k-points, on the structure relaxed from parallel spins. With the full k-points, and relaxed only where that promised a gain, this state lies 1.5 meV per U below parallel spins. Relaxing this order promised next to no gain, so its structure is the one to which the parallel start relaxed. The list leaves out further states, from +5.1 up."]}}